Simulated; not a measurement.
{"fragment": "CF3C(O)O", "formula": "C2O2F3", "face": "Rh(100)", "about": "Part of a network of reactions for the thermal atomic layer deposition of Rh on itself. The slab was cut from the crystal at rev-vdW-DF2's lattice (a = 3.811 Å), and is 7.6 Å thick, with its lowest 60% of atoms held. In rev-vdW-DF2 its surface energy is 14% above that of the lowest face that was tried, (111). In rev-vdW-DF2's tests of this slab with Cl, CO and an adatom, a finer k-mesh than the energies' moved an energy of adsorption by up to 0.01 eV (0.6%), a wider cell (where the site was the same) by 0.007 eV (0.4%), and more held layers by 0.02 eV (1.1%), where the percentages are of those energies' mean size.", "method": "Plane-wave PAW DFT. rev-vdW-DF2 made the structures and vibrations, from starts that learned potentials proposed, and r²SCAN+rVV10, optB88-vdW and RPBE are single points on those structures. optB88-vdW is close kin to rev-vdW-DF2, so their agreement shows little, and RPBE has no dispersion, so it binds large fragments too weakly. A star marks what is adsorbed. Each fragment is alone in its cell on a clean face, where a film that grows is crowded and rough. Energies are electronic, with no zero-point energy unless they say so. The slab is Rh80, with its lowest 48 atoms held, in a cell of 1.16 nm² by 25 Å, with a dipole correction. Its k-mesh is 2×2 shifted for structures and 3×3 for energies, which are extrapolated from a Gaussian smearing of 0.2 eV. Each energy had a search for lower electronic states. rev-vdW-DF2's also tested for a magnet, and the other methods have spin only where it found one. Free molecules and solids were relaxed in rev-vdW-DF2 too, in cells and meshes of their own, and each method has one cutoff for them and the slab. Atoms count as bonded within 1.22 times the sum of their covalent radii plus 0.1 Å, and hollows of different stacking aren't told apart. Wavenumbers are with the slab held still, so by the reduced mass the stretch of a bond to one of its atoms is too low, by up to about half where that atom is much the lighter.", "search": "The learned potential PET-MAD relaxed 112 starts, which were made by docking it at random sites. It then tried 96 changes to the lowest. Another learned potential relaxed 144 more starts. DFT relaxed 5 of the proposed structures.", "known_errors": ["Against 9 binding energies of H, O and small molecules on Ru, Rh and Ir, derived from measurements, the mean absolute error was 0.33 eV (29% of the mean size) in rev-vdW-DF2, 0.49 (43%) in r²SCAN+rVV10, 0.33 (29%) in optB88-vdW and 0.29 (25%) in RPBE. In rev-vdW-DF2, all of them were too strong. RPBE's error is mostly that of NH₃ and two alkanes, which it binds too weakly or not at all. In rev-vdW-DF2, 7 differences between them of over 0.2 eV (0.61 on average) were 25% off, and 100% had the right sign. So rev-vdW-DF2 missed our pass mark (0.2 eV and 25%, with differences under 50% off and 85% right in sign). Trends between faces are barely tested. No measured case had a halogen, a precursor or a large ligand, or was on Mo or a compound.", "A random 75 early fragments were searched again, about three times as hard and from another seed. In rev-vdW-DF2 that found a state over 0.1 eV lower (3% of a mean formation energy) in 6 of them, by at most 0.8 eV. The larger ones among them had had about 50 to 65 starts on PET-MAD, where later ones have 112."], "first_starts_that_became_something_else_on_PET-MAD": {"CF2C(O)O* + F*": 1}, "formation_energy_eV": {"reaction": "2 H2O(g) + 2 CH4(g) + 3 HF(g) → CF3C(O)O* + 7.5 H2(g)", "rev-vdW-DF2": 3.64, "r²SCAN+rVV10": 3.77, "optB88-vdW": 3.4, "RPBE": 5.0, "range": "1.60 eV, 40% of their mean size (0.37 eV without RPBE)", "signs": "agree"}, "in_rev-vdW-DF2": {"bonded": "O to 1 Rh (×2)", "bonds_to_the_slab_Å": {"O1–Rh(s)": [2.09], "O3–Rh(s)": [2.09]}, "own_bonds_Å": {"O1–C2": 1.26, "C2–O3": 1.26, "C2–C4": 1.55, "C4–F5": 1.34, "C4–F6": 1.34, "C4–F7": 1.36}, "bader_charge_e": -0.58, "bader_charges_e": {"O1": -1.08, "C2": 1.63, "O3": -1.08, "C4": 1.8, "F5": -0.62, "F6": -0.62, "F7": -0.61}, "work_function_eV": {"clean": 5.37, "with_it": 5.71}, "d_band_centre_of_the_bonded_atoms_when_clean_eV": -1.69, "largest_move_of_a_slab_atom_Å": 0.09, "wavenumbers_cm-1": "12 17 54 80 88 128 160 266 316 467 469 499 594 702 733 827 1089 1150 1157 1365 1536", "poses_and_their_eV_above_it_on_the_structures_mesh": [["O to 1 Rh (×2)", 0.0], ["O to 2 Rh (×2); C to 2 Rh", 0.07]], "structure_Å": "O1 0.00 0.00 2.15; C2 1.14 0.02 2.70; O3 2.27 0.00 2.15; C4 1.13 0.15 4.24; F5 2.26 -0.32 4.78; F6 0.09 -0.51 4.78; F7 1.02 1.46 4.57; Rh(s) -0.26 -0.04 0.08; Rh(s) 2.53 -0.04 0.08"}, "run_times": ["a search for a fragment's poses with the learned potential PET-MAD (87 atoms): 1,102 s on 16 vCPUs (Intel Xeon).", "relaxations with a learned potential, and not DFT (87 atoms): 20 s on one shared H100.", "rev-vdW-DF2 relaxation of a slab, 6 runs (80 to 87 atoms): 67 to 469 s each on 16 vCPUs (AMD EPYC, Intel Xeon).", "rev-vdW-DF2 single point on a slab, with a search for lower electronic states, 4 runs (80 to 87 atoms): 36 to 2,744 s each on 16 vCPUs (AMD EPYC, Intel Xeon).", "r²SCAN+rVV10 single point on a slab, with a search for lower electronic states, 2 runs (80 to 87 atoms): 157 to 275 s each on 16 vCPUs (AMD EPYC).", "optB88-vdW single point on a slab, with a search for lower electronic states, 2 runs (80 to 87 atoms): 122 to 129 s each on 16 vCPUs (Intel Xeon).", "RPBE single point on a slab, with a search for lower electronic states, 2 runs (80 to 87 atoms): 63 to 153 s each on 16 vCPUs (AMD EPYC, Intel Xeon).", "rev-vdW-DF2 force constants of an adsorbate by finite differences in the DFT code, 2 runs (87 atoms): 553 to 730 s each on 16 vCPUs (AMD EPYC)."]}